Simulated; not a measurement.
{"formula": "CaMn7O12", "space_group": "Im-3", "property": "relaxed structure and formation energy", "method": {"name": "r²SCAN+U (U = 1.7 eV on Mn)", "program": "dft", "known_error": "On oxides and halides with a U in our tests, it missed measured formation enthalpies by 0.03 eV per atom and volumes by 1% on average. Its competing phases and elements may have used one too. Put on one zero, their energies agreed within 0.13 meV per atom in nine of ten, but about one magnetic run in fifty ended in another state."}, "notes": ["A learned potential took the relaxation's first steps, and DFT finished it. No distortion of lower symmetry was looked for, except any that an order of spins or orbitals brings, so the crystal may be unstable against one.", "The hull is built from a list of measured and predicted phases of these elements, in the same method. Most of those were relaxed by a learned potential and then loosely by DFT, which in a few left the potential's cell as it was.", "The energies of the metals with a U, and of O₂, F₂ and Cl₂, each have a shift that is fitted to measured formation enthalpies.", "The states at the Fermi level are averaged over about 0.1 eV.", "A label such as Mn1 counts that element's sites, in the structure's order.", "The formation energy is relative to fcc Ca, Mn's fitted energy and O₂'s fitted energy.", "r²SCAN+U can choose the wrong magnetic order, or give one to a crystal that really has none."], "caution": "Some of these results are doubtful; see the notes after them.", "values": {"formation_energy_eV_per_atom": -2.162, "energy_above_hull_meV_per_atom": 0, "band_gap_eV": 0.0, "states_at_fermi_level_per_eV_per_atom": 0.12, "unenhanced_sommerfeld_coefficient_mJ_per_K2_per_mol_of_atoms": 0.29, "density_g_per_cm3": 5.08, "volume_Å3_per_atom": 10.08, "magnetic_order": "ferromagnetic", "kind_of_order_is_decided_in_this_method": false, "net_moment_μB_per_formula_unit": 27.0, "dimensions_of_bonding": 3, "is_polar": false, "nearest_neighbours_Å": {"Mn–O": 1.93, "Ca–O": 2.64}, "neighbours": {"Ca": "12 O at 2.64 Å [CaO₁₂ icosahedron]", "Mn1": "8 O (4 at 1.93 and 4 at 2.76 Å) [MnO₄ square, angles 86 to 94°; 4 more O at 3.29 Å]", "Mn2": "6 O at 1.97 Å [MnO₆ octahedron]", "O": "4 Mn (1 at 1.93, 2 at 1.97 and 1 at 2.76 Å) and 1 Ca at 2.64 Å"}, "shortest_distances_of_other_pairs_Å": {"Ca–Mn": 3.2, "Mn–Mn": 3.2}, "lowest_mixture_of_other_formulas": [{"formula": "Mn2O3", "space_group": "Pbca", "share_of_atoms": 0.667, "formation_energy_eV_per_atom": -2.018, "structure_is_from": "the Materials Project"}, {"formula": "Ca2Mn3O8", "space_group": "C2/m", "share_of_atoms": 0.217, "formation_energy_eV_per_atom": -2.432, "structure_is_from": "the Materials Project"}, {"formula": "CaMn2O4", "space_group": "Pbcm", "share_of_atoms": 0.117, "formation_energy_eV_per_atom": -2.469}], "energy_above_that_mixture_meV_per_atom": -2}, "measured": ["Measured at 293 K, in space group R-3: a = 10.458 Å and c = 6.342 Å (Sławiński et al., Acta Crystallographica B, 2009; COD 2104445). The relaxed volume is 0.7% larger. The relaxed crystal is more symmetric than the measured one: its cell's shape differs by strains of up to 0.7%, and its atoms are displaced by up to 0.09 Å.", "The measured magnetic order is antiferromagnetic, with two coexisting incommensurate modulations, at 5 K, by neutron diffraction, on a powder, for the crystal whose published structure has space group R-3 (Johnson et al., arXiv:1110.4585, 2011).", "The measured Néel temperature is 90 K, from the magnetic susceptibility, on a single crystal, for the crystal whose published structure has space group R-3 (Johnson et al., arXiv:1110.4585, 2011).", "A real order can be non-collinear, or repeat over a longer distance than any of the few arrangements that are calculated.", "Measured on CaMn7O12 (R-3): volume 9.98 Å³/atom (diffraction).", "Measured on CaMn7O12 (R-3): volume 10.01 Å³/atom (293 K, diffraction).", "Measured on CaMn7O12 (R-3): volume 10.01 Å³/atom (250 K, diffraction)."], "structure": {"cell": {"a": 7.388}, "sites": [["Ca", "2a", 0, 0, 0], ["Mn", "6b", 0, 0.5, 0.5], ["Mn", "8c", 0.25, 0.25, 0.25], ["O", "24g", 0, 0.1785, 0.3089]], "relaxed_in": "r²SCAN+U (U = 1.7 eV on Mn)", "before_relaxation": {"source": "a measured one from the Crystallography Open Database", "space_group": "R-3", "cell": {"a": 10.458, "c": 6.342}, "sites": [["Ca", "3a", 0, 0, 0], ["Mn", "3b", 0, 0, 0.5], ["Mn", "9d", 0.5, 0, 0.5], ["Mn", "9e", 0.5, 0, 0], ["O", "18f", 0.0081, 0.1531, 0.6744], ["O", "18f", 0.0508, 0.2739, 0.081]]}}, "notes_on_the_results": {"notes": ["The crystal's relaxation began in space group R-3 with 20 atoms in the primitive cell, and ended within 0.03 Å of the higher symmetry of space group Im-3.", "No other structure of this formula was found to lie lower.", "The relaxed crystal is itself among the listed phases, one from the Materials Project, and the Materials Project or the COD lists a sample in its space group.", "The Mn ions lie on a symmetry axis and, by a rough count from the net moment, may have their d level partly filled, and no run started from a Jahn–Teller distortion that alternates from ion to ion. So r²SCAN+U could have missed a gap that needs such a distortion, or an order of the orbitals or charges.", "Occupations of the d shells' natural orbitals, out of 1 for each spin, with U = 1.7 eV on Mn: Mn2, majority 1.00, 0.99 × 2, 0.70 × 2 and minority 0.21 × 2, 0.09, 0.07 × 2; Mn1, majority 0.99 × 3, 0.98, 0.55 and minority 0.25, 0.09, 0.08, 0.05 × 2.", "The electrons with a U may settle in several states, and this is the lowest that a search found in this cell.", "Its Fermi level lies about 1.0 eV above a gap of about 0.5 eV, with 3 electrons between them for every 20 atoms.", "The crystal comes out as a metal with its U, which suits insulators: a U favours moments, and an order of charges or orbitals that would open a gap can be missed."]}, "run_times": {"relaxation_and_ground_state": ["r²SCAN+U single point, 12 runs (20 atoms, spin-polarised): from 9 s (3×3×3 k-mesh, light settings) to 39 s (54 k-points) on 4 vCPUs (AMD EPYC), summing to 4.5 min.", "r²SCAN+U single point, 14 runs (spin-polarised, light settings): from 9 s to 67 s (both of those: 20 atoms, 160 k-points) on 16 vCPUs (AMD EPYC), summing to 6.0 min.", "r²SCAN+U search for the lowest filling of the orbitals, 2 runs (20 atoms, 3×3×3 k-mesh, spin-polarised, light settings): 15 to 27 s each on 4 vCPUs (AMD EPYC).", "r²SCAN+U relaxation, 6 runs (spin-polarised): from 19 s (20 atoms, 5×5×5 k-mesh, 7 steps) to 2.3 min (20 atoms, 6×6×6 k-mesh, 11 steps) on 16 vCPUs (AMD EPYC), summing to 6.4 min.", "r²SCAN+U single point with band energies, 2 runs (20 atoms, 8×8×8 k-mesh, spin-polarised): 25 s (bands at 25 k-points) and 47 s (bands at 250 k-points) on 16 vCPUs (AMD EPYC).", "Together these used 4.0 vCPU-hours."]}}